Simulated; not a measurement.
{"formula": "Ca2MgSn2", "space_group": "P4/mbm", "property": "orbital make-up of the electronic states", "method": {"name": "r²SCAN, with Löwdin's projections of the states", "program": "our DFT code", "known_error": "In our tests on 61 crystals, our DFT code and VASP agreed within 0.05 eV on a centre and 1 point on a share nine times in ten, but another choice of orbitals often changes a share by 10 to 60% of itself, and typically moves a centre by 0.1 eV, or by 0.3 for an early metal's d and 0.7 for a metal's p."}, "notes": ["Our DFT code projects the states on free atoms' orbitals, made orthogonal by Löwdin's method, and our own script averages over energy, so counts and shares are approximate.", "A shell's centre is the mean energy of the middle 80% of its filled states, over all its element's atoms, and its marks are the means around their 10% and 90% points. Its count includes its share of the bonds, so a formally empty shell has one too.", "Energies are from the Fermi level, and states are counted down to −17 eV. A shell may have gaps between its marks, so its centre is a mean and needn't be a level. Weight in a distant band can pull a mark far out, and the centre too.", "Densities of states are of both spins, and are converged to about 5%, except beside narrow peaks and in dips. Those at the Fermi level are averaged over about 0.1 eV, so beside a steep edge they take in its tail.", "The rest of the states lies in shells that aren't named, such as most elements' outer s, or in no orbital, as between the atoms. Most metals' empty p shells aren't projected on, so their neighbours' counts and shares take in part of that weight.", "The empty d shell of Ca is projected on for the shares, and not for the counts.", "The d shell of Ca is wide enough to take in part of the neighbours' states, so its weight at the Fermi level can be too high.", "These states are calculated without spin–orbit coupling, which would split Sn 5p."], "caution": "The crystal's structure or ground state is in some doubt; see the notes after the results.", "values": {"filled_shells": {"Sn 5s": {"electrons_per_atom": 1.7, "centre_eV": -7.16, "lower_mark_eV": -8.6, "upper_mark_eV": -3.8}, "Sn 5p": {"electrons_per_atom": 3.9, "centre_eV": -1.91, "lower_mark_eV": -4.2, "upper_mark_eV": -0.5}}, "states_at_the_fermi_level_per_eV_per_atom": 0.33, "mean_states_per_eV_per_atom_in_ranges_from_the_fermi_level": {"−1.5 to 0 eV": 0.58, "−0.3 to 0 eV": 0.48, "0 to 0.3 eV": 0.29, "0 to 1.5 eV": 0.34}, "shares_at_the_fermi_level_percent": {"Sn 5p": 43, "Ca 3d": 39, "Sn 5s": 2, "the rest": 16}, "states_at_the_fermi_level_per_eV_per_atom_of_its_element": {"Ca 3d": 0.33, "Sn 5s": 0.015, "Sn 5p": 0.36}}, "structure": {"cell": {"a": 7.71, "c": 4.813}, "sites": [["Ca", "4g", 0.1681, 0.6681, 0], ["Mg", "2b", 0, 0, 0.5], ["Sn", "4h", 0.3661, 0.8661, 0.5]], "relaxed_in": "r²SCAN", "starting_structure": "a calculated one from the Alexandria database"}, "ground_state": {"method": "r²SCAN", "program": "our DFT code", "energy_above_hull_meV_per_atom": 82, "magnetic_order": "ferromagnetic"}, "notes_on_the_results": {"notes": ["Within 1.5 eV of the Fermi level the density of states, per eV and atom and averaged over about 0.1 eV, is highest (0.89) at −1.45 eV. It stays above half of that from −2.28 to −0.08 eV, which reaches beyond those 1.5 eV. Within 1.5 eV of the Fermi level it is lowest (0.23) at +1.15 eV.", "The remaining notes are on the crystal's structure and ground state.", "DFT often gives a metal weak moments that the real one lacks, so this one's may not be real."]}, "run_times": {"this_property": ["Our DFT code, r²SCAN single point with density of states, 2 runs (10 atoms, 200 k-points, 1,134-point k-mesh for the density of states, spin-polarised): 38 to 41 s each on 16 vCPUs (AMD EPYC).", "Of these, the runs added for the analysis of the shells (methods run: r²SCAN) used 11 vCPU-minutes.", "Of these, the runs added for the analysis of the Fermi level (methods run: r²SCAN) used 10 vCPU-minutes.", "A calculation may also rest on runs that weren't added for it."]}}